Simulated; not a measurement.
{"formula": "C14H20N2S2", "space_group": "P2_1/c", "property": "effective masses", "method": {"name": "r²SCAN+rVV10 without spin–orbit coupling or phonons, as the bare bands' conductivity masses, averaged over each edge's carriers at 300 K", "program": "The DFT code and BoltzTraP2 26.3.1"}, "notes": ["A carrier's mass is the harmonic mean over directions.", "The distance to the next band is the least at one k-point, among the states within 0.1 eV of the edge.", "A density-of-states mass gives the effective density of states at 300 K, and can lie under the conductivity mass where a band isn't parabolic.", "Values are capped at 50 mₑ. A heavier mass is only rough, and the interpolation's noise can make it far too light.", "Coordinates of k are in the reciprocal axes of the conventional cell.", "The remaining notes are on the crystal's structure and ground state.", "In a crystal of molecules, the gap in r²SCAN+rVV10 was typically 35 to 45% narrower than by G₀W₀ in our tests."], "caution": "The crystal's structure or ground state is in some doubt; see the notes after the results.", "values": {"electron_mass_mₑ": 4.1, "electron_masses_by_direction_mₑ": {"along b": 3.0, "at 5° from c": 3.5, "at 5° from the normal to the bc plane": 8.8}, "electron_density_of_states_mass_mₑ": 3.6, "effective_density_of_conduction_states_at_300_K_per_cm3": 1.7e+20, "conduction_bottom_at": "Γ", "distance_to_the_next_conduction_band_eV": 0.09, "hole_mass_mₑ": 5.7, "hole_masses_by_direction_mₑ": {"along c": 3.6, "along b": 4.2, "normal to the bc plane": "over 50"}, "hole_density_of_states_mass_mₑ": 7.1, "effective_density_of_valence_states_at_300_K_per_cm3": 4.7e+20, "valence_top_at": "zone-boundary point k = (0.5, 0, 0)", "distance_to_the_next_valence_band_eV": 0.0}, "structure": {"cell": {"a": 7.577, "b": 9.734, "c": 10.171, "beta": 114.24}, "sites": [["C", "4e", 0.0077, 0.0521, 0.0523], ["C", "4e", 0.0292, 0.7509, 0.3189], ["C", "4e", 0.1237, 0.1667, 0.2586], ["C", "4e", 0.2655, 0.0743, 0.5125], ["C", "4e", 0.2662, 0.1892, 0.4104], ["C", "4e", 0.3843, 0.5037, 0.2714], ["C", "4e", 0.4059, 0.1008, 0.6679], ["H", "4e", 0.0738, 0.6555, 0.7838], ["H", "4e", 0.1187, 0.0631, 0.5067], ["H", "4e", 0.2357, 0.2124, 0.9488], ["H", "4e", 0.2388, 0.4995, 0.2694], ["H", "4e", 0.3018, 0.5231, 0.9754], ["H", "4e", 0.3804, 0.2043, 0.6981], ["H", "4e", 0.4117, 0.1978, 0.4122], ["H", "4e", 0.4067, 0.6083, 0.2423], ["H", "4e", 0.4451, 0.5992, 0.8233], ["H", "4e", 0.4887, 0.0142, 0.8821], ["N", "4e", 0.1418, 0.0542, 0.1845], ["S", "4e", 0.1527, 0.6891, 0.4898]], "relaxed_in": "r²SCAN+rVV10", "starting_structure": "a measured one from the Crystallography Open Database"}, "ground_state": {"method": "r²SCAN+rVV10", "program": "dft", "energy_above_hull_meV_per_atom": 125, "magnetic_order": "none"}, "notes_on_the_results": {"notes": ["The valence band comes within 0.02 eV of its top at Γ too.", "Holes, whose edge lies at the zone-boundary point k = (0.5, 0, 0): 3.61 mₑ along c, 4.19 along b and 160 normal to the bc plane, with a harmonic mean of 5.74. Their band comes within 0.02 eV of that edge at Γ, where the gap counts as direct. Their density-of-states mass, with all bands and valleys, is 7.10 mₑ. At the edge's own wavevector, the next band lies 0.27 eV lower. Among the states within 0.1 eV of the edge, that vertical distance falls to zero.", "The remaining notes are on the crystal's structure and ground state.", "Its volume ends 9% smaller and its cell's a ends 6% shorter than in the measured structure from which it began. The calculation leaves out thermal and zero-point expansion."], "on_the_method": {"known_error": "We have no test on crystals of molecules or on bands as narrow as its electrons' and holes', whose masses depend strongly on the functional, and whose real carriers often hop as small polarons."}}, "run_times": {"this_property": ["r²SCAN+rVV10 single point with band energies, 6 runs (76 atoms, 20 k-points): from 9 s (bands at 1 k-point) to 1.8 min (bands at 320 k-points) on 16 vCPUs (Intel Xeon), summing to 4.9 min.", "BoltzTraP2, band interpolation and Boltzmann transport (76 atoms, 4 bands, 336 irreducible k-points): 3 s on 4 vCPUs (AMD EPYC).", "Together these used 79 vCPU-minutes."]}}